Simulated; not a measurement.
{"formula": "CoNi2Cu2", "space_group": "P-3m1", "property": "magnetic ground state among collinear orders", "method": {"name": "r²SCAN", "program": "dft", "known_error": "On metals of V to Ni other than oxides and halides in our tests, it told rightly whether a magnet has a net moment or is an antiferromagnet in 82 of 96, made strong magnets' net moments 14% too large on average, and gave moments to 13 of 22 that have no magnetic order. Its competing phases and elements may have used any of our builds. Put on one zero, their energies agreed within 0.13 meV per atom in nine of ten, but about one magnetic run in fifty ended in another state."}, "notes": ["The moments are spins alone, and a site's is that within a sphere whose radius is about 0.4 of its atom's shortest bond.", "Moments that are too large can reverse the polarisation's sign, as they do in iron.", "r²SCAN puts the magnetic metals Cr, Fe and Co too low in energy beside many of their compounds, so one that has been made can seem unstable, most of all where that element is among its competing phases.", "In our tests r²SCAN made most magnetic metals' net moments too large, a few by over half. A weak moment can be several times too large, and even a large one may not be real."], "caution": "Some of these results are doubtful; see the notes after them.", "values": {"magnetic_order": "ferromagnetic", "kind_of_order_is_decided_in_this_method": false, "net_moment_μB_per_formula_unit": 3.2, "magnetisation_T": 0.68, "site_moments_μB": {"Co": 2.0, "Ni": 0.72}, "spin_polarisation_at_fermi_level_percent": -60, "list_of_orders": [{"order": "spins opposed in none of the Co–Ni pairs at 2.46 Å and all of the Ni–Ni pairs at 6.42 Å", "energy_meV_per_magnetic_atom": -1.8}, {"order": "parallel spins", "energy_meV_per_magnetic_atom": 0}, {"order": "spins opposed in 1/6 of the Co–Ni pairs at 2.46 Å and 2/3 of the Ni–Ni pairs at 6.42 Å (0.3 to 0.6 μB on Ni)", "energy_meV_per_magnetic_atom": 86}]}, "structure": {"cell": {"a": 2.478, "c": 10.25}, "sites": [["Co", "1a", 0, 0, 0], ["Ni", "2d", "1/3", "2/3", 0.1949], ["Cu", "2d", "1/3", "2/3", 0.6024]], "relaxed_in": "r²SCAN", "starting_structure": "a calculated one from the Alexandria database"}, "ground_state": {"method": "r²SCAN", "program": "dft", "energy_above_hull_meV_per_atom": 36}, "notes_on_the_results": {"notes": ["By their coarse meshes of k-points, the list's energies can be several meV off.", "The polarisation is averaged over about 0.1 eV, and is negative since it favours the minority spin.", "The magnetic order is undecided, since the lowest states are too close to rank with confidence. One of them has opposed spins and no net moment, and the values are for another.", "No state is clearly lower than this one, of those found from 11 collinear starts. The list's distances and energies, per Co or Ni atom, are from rougher runs with fewer k-points, on the structure relaxed from parallel spins. With the two compared states relaxed and with the full k-points, the best other state lies 0.1 meV per Co or Ni atom lower. That is so slight that parallel spins are shown by convention. The list leaves out further states, from +130 up."]}}